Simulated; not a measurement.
{"material": "MoIr on AlGaN₂(000-1)", "family": "contacts to nitride semiconductors", "design": {"semiconductor": "AlGaN2", "face": "(000-1)", "contact": "MoIr"}, "name": "MoIr on AlGaN₂(000-1)", "semiconductor": "AlGaN2", "semiconductor_face": "(000-1)", "contact": "MoIr", "contact_structure": "relaxed from COD 1523679", "contact_space_group": "Pmma", "spin": "none, so any magnetic order is left out", "terminating_element": null, "segregated_element": null, "method": "Periodic cells of alternating semiconductor and contact, each with two interfaces and its own orientation of the contact, which takes the strain. The learned potential PET-MAD chose each cell's endings and arrangement. Our DFT code then relaxed all but the semiconductor's middle in r²SCAN (PAW, 480 eV). A barrier joins r²SCAN's Fermi level to the bulk's HSE06 band edges through the electrostatic potential in that middle, with spin–orbit coupling in the valence edge. It is the named face's, and the interface energy is the mean of that face's and the opposite one's. The interface energy is against the bulk semiconductor and the strained contact, whose strain energy is the learned potential's, at the chemical potentials given, which are in the middle of any range that is left free, and against the pure element for any added atoms. That with no reservoir has each cell at the potentials that favour it least, of those that the two crystals allow with the difference between the two mixed elements held as given. A relaxation has settled once its forces are under 0.12 eV/Å and the next step promises under 0.03 eV, or once they are under 0.35 eV/Å and two steps have gained under 0.03 eV.", "check_against_measurements": {"summary": "This method failed its comparison with measurements on such contacts. Against published electron barriers of 13 contacts on GaN and AlN, it was 1.16 eV off (root mean square), though studies of n-type and p-type layers differ by more than that among themselves. Within one study, the difference between two contacts was 1.00 eV off, which is worse than the 0.42 eV of predicting none. AlGaN₂, BN, most compounds and interface energies are unchecked. That comparison came before the search was made to favour stoichiometric faces, and a rerun of most of its cases was still worse than predicting none. The calculated gaps of GaN and AlN are 3.15 and 5.61 eV, against a measured 3.43 (Liu et al., MRS Proceedings) and 6.02 (Physical Review B 82, 075208, 2010). So these values are this method's, and aren't known to be a real contact's.", "properties": {}}, "notes": ["across this face the ordered alloy is a stack of pure planes, and each face is tried with only three of its four endings, so which parent compound's layer the contact meets, and a surplus of up to a plane, needn't be a preference", "on this polar face the barrier is rough, as the potential's slope in the semiconductor's middle is followed in a straight line to the face", "every interface is clean and at 0 K; the search lets the outer 3 to 4 Å of each crystal mix, which for a reactive metal can take up most or all of the contact, as that may be only 11 Å thick", "the search is short and can miss the lowest arrangement, and the barriers have no image lowering or band bending", "the k-mesh is shifted to leave out the zone's centre, so states at a band's very edge aren't sampled; a negative barrier means that the Fermi level lies in the band, and its size is rough", "VASP supplied the band edges' small steps from the k-mesh to the true extrema, and the spin–orbit shift", "the two mixed elements' chemical potentials differ as the energies of formation of AlN and GaN do, or as nearly as the contact allows", "in choosing the cells, any more or less N than a stoichiometric face has was priced at whichever end of the semiconductor's range of chemical potentials favours it least", "AlGaN₂ is an ordered crystal, which stands for the alloy with equal parts", "the search could add or remove outer atoms, so the element that meets the contact needn't be the one that usually ends this face"], "electron_barrier_eV": 2.09, "hole_barrier_eV": 2.09, "hse06_band_gap_eV": 4.18, "interface_energy_J_per_m2": 2.65, "interface_energy_with_no_reservoir_J_per_m2": 2.75, "values_are": "means over the cells", "cells_without_a_result": 0, "barrier_standard_error_eV": 0.22, "barrier_standard_error_is": "from these cells' scatter", "chemical_potentials_against_the_elements_eV": {"Al": -2.6, "Ga": -0.65, "N": -0.65, "Mo": -0.34, "Ir": -0.34}, "cells": [{"contact_face": "(001)", "contact_strains_percent": [6.4, -1.3], "area_angstrom2": 25.7, "formula": "Al12Ga12Ir12Mo12N24", "electron_barrier_eV": 2.01, "hole_barrier_eV": 2.18, "interface_energy_J_per_m2": 2.41, "rough_electron_barrier_at_the_opposite_face_eV": 1.86, "k_mesh": [6, 6, 1], "largest_force_eV_per_angstrom": 0.04, "relaxation_settled": true, "thickest_mixed_layer_angstrom": 0.0, "contact_atoms": 24, "contact_atoms_over_3.6_angstrom_from_the_semiconductors": 16, "structure_from_the_learned_potential": {"lattice_angstrom": [[4.718, 2.724, 0.0], [-4.718, 2.724, 0.0], [-2.306, -1.405, 34.91]], "species": ["Mo", "Mo", "Ir", "Ir", "Ir", "Ir", "Mo", "Mo", "Ga", "Ga", "N", "N", "N", "Ga", "Al", "Al", "Al", "N", "N", "N", "Ga", "Ga", "Ga", "N", "N", "N", "Al", "Al", "Al", "N", "N", "N", "Ga", "Ga", "Ga", "N", "N", "N", "Al", "Al", "Al", "N", "N", "N", "Ga", "Ga", "Ga", "N", "N", "N", "Al", "Al", "Al", "N", "N", "N", "Mo", "Mo", "Ir", "Ir", "Ir", "Ir", "Mo", "Mo", "Mo", "Mo", "Ir", "Ir", "Ir", "Ir", "Mo", "Mo"], "cartesian_positions_angstrom": [[1.762, 3.518, -13.056], [-0.603, 4.872, -13.053], [-2.948, 3.505, -12.334], [-0.62, 2.158, -12.365], [2.921, 2.81, -10.679], [0.59, 4.218, -10.678], [0.587, 1.46, -10.193], [-1.767, 2.825, -9.991], [0.073, 3.662, -8.065], [3.153, 3.552, -8.062], [-1.537, 2.703, -7.36], [-0.025, 5.426, -7.247], [1.578, 2.755, -7.246], [-3.156, 3.636, -7.789], [-1.557, 2.715, -5.405], [-0.014, -0.009, -5.361], [1.572, 2.74, -5.36], [-3.138, 3.627, -4.836], [-1.573, 0.917, -4.809], [-0.009, 3.626, -4.809], [-3.145, 3.632, -2.846], [-1.573, 0.908, -2.846], [0.0, 3.632, -2.846], [-1.573, 2.724, -2.178], [0.0, 0.0, -2.178], [1.573, 2.724, -2.178], [-1.573, 2.724, -0.286], [0.0, 0.0, -0.286], [1.573, 2.724, -0.286], [-3.145, 3.632, 0.286], [-1.573, 0.908, 0.286], [0.0, 3.632, 0.286], [-3.145, 3.632, 2.252], [-1.573, 0.908, 2.252], [0.0, 3.632, 2.252], [-1.573, 2.724, 2.919], [0.0, 0.0, 2.919], [1.573, 2.724, 2.919], [-1.572, 2.725, 4.82], [0.002, 0.001, 4.802], [1.574, 2.724, 4.802], [-3.154, 3.637, 5.393], [-1.571, 0.9, 5.389], [0.009, 3.635, 5.389], [3.151, 3.61, 7.342], [0.023, 3.641, 7.342], [1.546, 0.925, 7.351], [-1.579, 2.729, 7.924], [-0.003, 5.436, 8.067], [1.584, 2.734, 8.068], [-1.589, 2.735, 9.756], [-0.03, 5.402, 9.981], [1.6, 2.778, 9.982], [-3.132, 3.625, 10.438], [-1.518, 1.01, 10.493], [-0.059, 3.538, 10.492], [-0.616, 2.178, 12.269], [-2.89, 3.501, 12.44], [-0.539, 4.846, 13.06], [1.825, 3.494, 13.059], [0.627, 1.45, 14.642], [-1.692, 2.785, 14.694], [3.024, 2.805, 15.355], [0.66, 4.161, 15.354], [-2.914, 3.462, 17.055], [-0.552, 2.096, 17.074], [1.808, 3.464, 17.783], [-0.548, 4.83, 17.779], [-1.728, 2.783, 19.436], [0.631, 1.421, 19.442], [0.637, 4.14, 20.146], [2.989, 2.774, 20.146]]}, "structure_relaxed_in_r2scan": {"lattice_angstrom": [[4.718, 2.724, 0.0], [-4.718, 2.724, 0.0], [-2.228, -1.45, 34.876]], "species": ["Mo", "Mo", "Ir", "Ir", "Ir", "Ir", "Mo", "Mo", "Ga", "Ga", "N", "N", "N", "Ga", "Al", "Al", "Al", "N", "N", "N", "Ga", "Ga", "Ga", "N", "N", "N", "Al", "Al", "Al", "N", "N", "N", "Ga", "Ga", "Ga", "N", "N", "N", "Al", "Al", "Al", "N", "N", "N", "Ga", "Ga", "Ga", "N", "N", "N", "Al", "Al", "Al", "N", "N", "N", "Mo", "Mo", "Ir", "Ir", "Ir", "Ir", "Mo", "Mo", "Mo", "Mo", "Ir", "Ir", "Ir", "Ir", "Mo", "Mo"], "cartesian_positions_angstrom": [[1.712, 3.548, -13.063], [-0.66, 4.88, -13.06], [-3.006, 3.534, -12.359], [-0.651, 2.182, -12.38], [2.874, 2.834, -10.673], [0.54, 4.236, -10.666], [0.539, 1.464, -10.192], [-1.847, 2.868, -10.038], [0.088, 3.661, -8.072], [3.163, 3.54, -8.069], [-1.541, 2.706, -7.382], [-0.027, 5.41, -7.228], [1.591, 2.767, -7.228], [-3.183, 3.656, -7.828], [-1.558, 2.716, -5.425], [-0.012, -0.011, -5.36], [1.576, 2.741, -5.36], [-3.135, 3.627, -4.826], [-1.569, 0.921, -4.8], [-0.009, 3.623, -4.8], [-3.145, 3.632, -2.846], [-1.573, 0.908, -2.846], [0.0, 3.632, -2.846], [-1.573, 2.724, -2.178], [0.0, 0.0, -2.178], [1.573, 2.724, -2.178], [-1.573, 2.724, -0.286], [0.0, 0.0, -0.286], [1.573, 2.724, -0.286], [-3.145, 3.632, 0.286], [-1.573, 0.908, 0.286], [0.0, 3.632, 0.286], [-3.145, 3.632, 2.252], [-1.573, 0.908, 2.252], [0.0, 3.632, 2.252], [-1.573, 2.724, 2.919], [0.0, 0.0, 2.919], [1.573, 2.724, 2.919], [-1.577, 2.726, 4.824], [-0.003, 0.001, 4.808], [1.57, 2.726, 4.808], [-3.159, 3.64, 5.386], [-1.575, 0.902, 5.386], [0.004, 3.636, 5.386], [3.144, 3.614, 7.349], [0.014, 3.641, 7.348], [1.541, 0.926, 7.349], [-1.588, 2.733, 7.92], [-0.006, 5.44, 8.05], [1.575, 2.732, 8.052], [-1.589, 2.733, 9.769], [-0.043, 5.407, 9.976], [1.586, 2.782, 9.98], [-3.137, 3.625, 10.441], [-1.538, 1.006, 10.466], [-0.069, 3.553, 10.472], [-0.585, 2.146, 12.288], [-2.866, 3.491, 12.427], [-0.522, 4.798, 13.07], [1.868, 3.49, 13.075], [0.666, 1.431, 14.663], [-1.674, 2.774, 14.692], [3.048, 2.805, 15.376], [0.68, 4.158, 15.378], [-2.886, 3.442, 17.065], [-0.536, 2.07, 17.061], [1.835, 3.452, 17.763], [-0.518, 4.818, 17.76], [-1.692, 2.783, 19.434], [0.66, 1.407, 19.442], [0.661, 4.138, 20.13], [3.025, 2.779, 20.127]]}}, {"contact_face": "(100)", "contact_strains_percent": [-1.3, -2.1], "area_angstrom2": 25.7, "formula": "Al12Ga13Ir12Mo12N25", "electron_barrier_eV": 1.75, "hole_barrier_eV": 2.43, "interface_energy_J_per_m2": 2.82, "rough_electron_barrier_at_the_opposite_face_eV": 1.53, "k_mesh": [6, 6, 1], "largest_force_eV_per_angstrom": 0.064, "relaxation_settled": true, "thickest_mixed_layer_angstrom": 0.0, "contact_atoms": 24, "contact_atoms_over_3.6_angstrom_from_the_semiconductors": 16, "structure_from_the_learned_potential": {"lattice_angstrom": [[4.718, 2.724, 0.0], [-4.718, 2.724, 0.0], [0.914, -1.512, 35.289]], "species": ["Ir", "Mo", "Ir", "Mo", "Ir", "Ir", "Mo", "Mo", "N", "Ga", "Ga", "N", "N", "N", "Ga", "Ga", "Al", "Al", "Al", "N", "N", "N", "Ga", "Ga", "Ga", "N", "N", "N", "Al", "Al", "Al", "N", "N", "N", "Ga", "Ga", "Ga", "N", "N", "N", "Al", "Al", "Al", "N", "N", "N", "Ga", "Ga", "Ga", "N", "N", "N", "Al", "Al", "Al", "N", "N", "N", "Ir", "Mo", "Mo", "Ir", "Mo", "Mo", "Ir", "Ir", "Mo", "Mo", "Ir", "Ir", "Mo", "Mo", "Ir", "Ir"], "cartesian_positions_angstrom": [[3.196, 3.517, -13.89], [0.838, 4.878, -13.914], [0.869, 2.129, -13.832], [-1.519, 3.525, -13.829], [0.048, 3.577, -11.746], [-2.35, 2.138, -11.629], [2.361, 2.139, -11.552], [0.11, 0.737, -11.692], [1.622, 0.849, -10.138], [-0.682, 2.332, -9.818], [1.58, 0.892, -8.108], [-1.64, 2.754, -7.21], [1.604, 2.692, -7.335], [0.035, -0.003, -7.322], [3.172, 3.653, -7.89], [-0.006, 3.613, -7.86], [-1.593, 2.734, -5.338], [0.016, 0.003, -5.386], [1.584, 2.707, -5.391], [-3.157, 3.638, -4.802], [-1.569, 0.9, -4.833], [0.01, 3.63, -4.838], [-3.145, 3.632, -2.846], [-1.573, 0.908, -2.846], [0.0, 3.632, -2.846], [-1.573, 2.724, -2.178], [0.0, 0.0, -2.178], [1.573, 2.724, -2.178], [-1.573, 2.724, -0.286], [0.0, 0.0, -0.286], [1.573, 2.724, -0.286], [-3.145, 3.632, 0.286], [-1.573, 0.908, 0.286], [0.0, 3.632, 0.286], [-3.145, 3.632, 2.252], [-1.573, 0.908, 2.252], [0.0, 3.632, 2.252], [-1.573, 2.724, 2.919], [0.0, 0.0, 2.919], [1.573, 2.724, 2.919], [-1.574, 2.726, 4.807], [0.003, 0.002, 4.801], [1.574, 2.721, 4.807], [-3.149, 3.63, 5.407], [-1.57, 0.907, 5.388], [0.001, 3.636, 5.385], [-0.0, 3.645, 7.329], [-1.562, 0.908, 7.334], [-3.154, 3.624, 7.368], [1.572, 2.744, 8.009], [-1.551, 2.721, 8.008], [-0.021, 5.435, 8.065], [1.595, 2.705, 9.861], [-1.586, 2.734, 9.871], [4.716, 2.728, 9.962], [-3.131, 3.628, 10.327], [-1.601, 0.955, 10.566], [0.023, 3.578, 10.61], [-3.026, 3.494, 12.451], [-0.669, 2.045, 12.479], [1.757, 3.495, 12.497], [-0.583, 4.689, 12.567], [-1.452, 3.38, 14.675], [0.98, 4.802, 14.68], [0.93, 2.088, 14.649], [3.308, 3.404, 14.663], [-0.599, 2.008, 16.94], [1.759, 3.37, 16.952], [-0.596, 4.722, 16.93], [-2.961, 3.372, 16.934], [0.943, 4.776, 19.166], [-1.406, 3.404, 19.156], [3.305, 3.419, 19.17], [0.939, 2.05, 19.18]]}, "structure_relaxed_in_r2scan": {"lattice_angstrom": [[4.718, 2.724, 0.0], [-4.718, 2.724, 0.0], [0.884, -1.437, 35.284]], "species": ["Ir", "Mo", "Ir", "Mo", "Ir", "Ir", "Mo", "Mo", "N", "Ga", "Ga", "N", "N", "N", "Ga", "Ga", "Al", "Al", "Al", "N", "N", "N", "Ga", "Ga", "Ga", "N", "N", "N", "Al", "Al", "Al", "N", "N", "N", "Ga", "Ga", "Ga", "N", "N", "N", "Al", "Al", "Al", "N", "N", "N", "Ga", "Ga", "Ga", "N", "N", "N", "Al", "Al", "Al", "N", "N", "N", "Ir", "Mo", "Mo", "Ir", "Mo", "Mo", "Ir", "Ir", "Mo", "Mo", "Ir", "Ir", "Mo", "Mo", "Ir", "Ir"], "cartesian_positions_angstrom": [[3.229, 3.491, -13.884], [0.873, 4.853, -13.88], [0.889, 2.106, -13.818], [-1.507, 3.489, -13.792], [0.048, 3.56, -11.7], [-2.331, 2.114, -11.582], [2.352, 2.096, -11.576], [0.132, 0.728, -11.706], [1.584, 0.885, -10.11], [-0.641, 2.24, -9.798], [1.579, 0.899, -8.099], [-1.638, 2.763, -7.207], [1.599, 2.701, -7.315], [0.033, -0.01, -7.311], [3.163, 3.652, -7.892], [-0.004, 3.618, -7.913], [-1.593, 2.736, -5.347], [0.012, -0.0, -5.395], [1.578, 2.714, -5.398], [-3.159, 3.64, -4.791], [-1.57, 0.903, -4.818], [0.006, 3.632, -4.818], [-3.145, 3.632, -2.846], [-1.573, 0.908, -2.846], [0.0, 3.632, -2.846], [-1.573, 2.724, -2.178], [0.0, 0.0, -2.178], [1.573, 2.724, -2.178], [-1.573, 2.724, -0.286], [0.0, 0.0, -0.286], [1.573, 2.724, -0.286], [-3.145, 3.632, 0.286], [-1.573, 0.908, 0.286], [0.0, 3.632, 0.286], [-3.145, 3.632, 2.252], [-1.573, 0.908, 2.252], [0.0, 3.632, 2.252], [-1.573, 2.724, 2.919], [0.0, 0.0, 2.919], [1.573, 2.724, 2.919], [-1.575, 2.72, 4.815], [0.003, -0.003, 4.81], [1.574, 2.717, 4.814], [-3.148, 3.626, 5.399], [-1.569, 0.901, 5.383], [0.001, 3.629, 5.378], [0.002, 3.631, 7.333], [-1.565, 0.897, 7.342], [-3.151, 3.617, 7.374], [1.572, 2.73, 7.999], [-1.552, 2.711, 7.993], [-0.015, 5.426, 8.036], [1.589, 2.699, 9.882], [-1.584, 2.722, 9.883], [4.717, 2.715, 9.954], [-3.134, 3.616, 10.325], [-1.594, 0.938, 10.531], [0.013, 3.579, 10.583], [-3.017, 3.505, 12.492], [-0.636, 2.112, 12.517], [1.726, 3.508, 12.552], [-0.624, 4.776, 12.573], [-1.444, 3.459, 14.681], [0.938, 4.85, 14.678], [0.914, 2.145, 14.684], [3.28, 3.485, 14.684], [-0.623, 2.084, 16.976], [1.735, 3.44, 16.976], [-0.623, 4.802, 16.937], [-2.976, 3.436, 16.926], [0.932, 4.835, 19.141], [-1.413, 3.479, 19.152], [3.287, 3.488, 19.196], [0.932, 2.106, 19.216]]}}, {"contact_face": "(101)", "contact_strains_percent": [-1.3, -3.9], "area_angstrom2": 34.3, "formula": "Al16Ga16Ir18Mo16N33", "electron_barrier_eV": 2.51, "hole_barrier_eV": 1.67, "interface_energy_J_per_m2": 2.72, "rough_electron_barrier_at_the_opposite_face_eV": 1.9, "k_mesh": [6, 4, 1], "largest_force_eV_per_angstrom": 0.107, "relaxation_settled": true, "thickest_mixed_layer_angstrom": 0.1, "contact_atoms": 34, "contact_atoms_over_3.6_angstrom_from_the_semiconductors": 23, "structure_from_the_learned_potential": {"lattice_angstrom": [[4.718, 2.724, 0.0], [-3.145, 5.448, 0.0], [3.202, -2.018, 35.348]], "species": ["Ir", "Ir", "Mo", "Mo", "Mo", "Mo", "N", "Ir", "Ir", "Ga", "Ga", "N", "N", "N", "Ga", "N", "Ga", "Al", "Al", "Al", "Al", "N", "N", "N", "N", "Ga", "Ga", "Ga", "Ga", "N", "N", "N", "N", "Al", "Al", "Al", "Al", "N", "N", "N", "N", "Ga", "Ga", "Ga", "Ga", "N", "N", "N", "N", "Al", "Al", "Al", "Al", "N", "N", "N", "N", "Ga", "Ga", "Ga", "Ga", "N", "N", "N", "N", "Al", "Al", "Al", "Al", "N", "N", "N", "N", "Ir", "Ir", "Ir", "Ir", "Mo", "Mo", "Mo", "Mo", "Ir", "Ir", "Ir", "Ir", "Mo", "Mo", "Mo", "Mo", "Ir", "Ir", "Ir", "Ir", "Mo", "Mo", "Mo", "Mo", "Ir", "Ir"], "cartesian_positions_angstrom": [[1.514, 8.183, -12.648], [-0.853, 6.873, -12.671], [-1.002, 4.504, -11.437], [1.317, 5.804, -11.375], [0.275, 2.261, -11.035], [2.562, 3.606, -10.987], [0.603, 4.008, -10.038], [1.678, 8.063, -9.916], [-0.651, 6.708, -9.964], [0.045, 3.666, -8.062], [3.145, 3.596, -8.057], [0.019, 5.416, -7.258], [1.526, 8.152, -7.201], [-1.554, 2.726, -7.41], [1.541, 6.35, -8.004], [1.564, 2.763, -7.273], [1.527, 0.89, -7.758], [-1.563, 2.723, -5.438], [0.013, 5.434, -5.361], [-0.014, -0.007, -5.323], [1.571, 2.745, -5.374], [1.585, 6.342, -4.819], [-1.568, 6.36, -4.825], [3.14, 3.646, -4.816], [-0.01, 3.623, -4.819], [1.573, 6.356, -2.846], [-1.573, 6.356, -2.846], [3.145, 3.632, -2.846], [0.0, 3.632, -2.846], [-1.573, 2.724, -2.178], [0.0, 5.448, -2.178], [0.0, 0.0, -2.178], [1.573, 2.724, -2.178], [-1.573, 2.724, -0.286], [0.0, 5.448, -0.286], [0.0, 0.0, -0.286], [1.573, 2.724, -0.286], [1.573, 6.356, 0.286], [-1.573, 6.356, 0.286], [3.145, 3.632, 0.286], [0.0, 3.632, 0.286], [1.573, 6.356, 2.252], [-1.573, 6.356, 2.252], [3.145, 3.632, 2.252], [0.0, 3.632, 2.252], [-1.573, 2.724, 2.919], [0.0, 5.448, 2.919], [0.0, 0.0, 2.919], [1.573, 2.724, 2.919], [-1.573, 2.727, 4.815], [0.003, 5.446, 4.804], [-0.0, 0.0, 4.811], [1.576, 2.725, 4.817], [1.566, 6.356, 5.393], [-1.568, 6.348, 5.382], [3.149, 3.636, 5.389], [-0.0, 3.636, 5.392], [-1.558, 6.331, 7.334], [1.554, 6.361, 7.355], [3.156, 3.647, 7.351], [-0.004, 3.64, 7.354], [1.578, 2.701, 7.962], [3.129, 5.472, 8.008], [-3.134, 5.455, 8.017], [-0.001, 5.444, 8.077], [1.594, 2.717, 9.82], [-1.581, 2.779, 9.902], [0.007, 0.012, 9.906], [0.026, 5.431, 10.005], [3.137, 3.654, 10.294], [0.03, 3.58, 10.434], [1.559, 6.408, 10.509], [-1.586, 6.351, 10.562], [0.581, 2.467, 12.223], [2.944, 3.832, 12.302], [1.26, 6.788, 12.581], [-1.227, 5.639, 12.638], [0.952, 4.524, 13.806], [-1.384, 3.181, 13.808], [2.302, 2.262, 14.276], [-0.114, 0.869, 14.284], [1.286, 6.688, 15.514], [-1.071, 5.326, 15.497], [2.613, 4.393, 15.996], [0.266, 3.014, 15.993], [2.425, 1.995, 17.177], [0.066, 0.634, 17.177], [0.572, 5.197, 17.669], [-1.779, 3.839, 17.667], [2.74, 4.172, 18.842], [0.382, 2.809, 18.836], [0.914, 7.333, 19.351], [-1.447, 5.975, 19.352], [0.71, 4.934, 20.522], [-1.627, 3.585, 20.514], [2.021, 2.696, 21.026], [-0.332, 1.34, 21.029], [1.041, 7.13, 22.161], [-1.32, 5.754, 22.194]]}, "structure_relaxed_in_r2scan": {"lattice_angstrom": [[4.718, 2.724, 0.0], [-3.145, 5.448, 0.0], [3.249, -1.922, 35.343]], "species": ["Ir", "Ir", "Mo", "Mo", "Mo", "Mo", "N", "Ir", "Ir", "Ga", "Ga", "N", "N", "N", "Ga", "N", "Ga", "Al", "Al", "Al", "Al", "N", "N", "N", "N", "Ga", "Ga", "Ga", "Ga", "N", "N", "N", "N", "Al", "Al", "Al", "Al", "N", "N", "N", "N", "Ga", "Ga", "Ga", "Ga", "N", "N", "N", "N", "Al", "Al", "Al", "Al", "N", "N", "N", "N", "Ga", "Ga", "Ga", "Ga", "N", "N", "N", "N", "Al", "Al", "Al", "Al", "N", "N", "N", "N", "Ir", "Ir", "Ir", "Ir", "Mo", "Mo", "Mo", "Mo", "Ir", "Ir", "Ir", "Ir", "Mo", "Mo", "Mo", "Mo", "Ir", "Ir", "Ir", "Ir", "Mo", "Mo", "Mo", "Mo", "Ir", "Ir"], "cartesian_positions_angstrom": [[1.446, 8.123, -12.695], [-0.907, 6.787, -12.711], [-1.084, 4.469, -11.475], [1.227, 5.741, -11.429], [0.204, 2.218, -11.072], [2.495, 3.556, -11.021], [0.509, 3.956, -10.056], [1.581, 7.997, -9.985], [-0.746, 6.637, -10.021], [0.054, 3.673, -8.062], [3.165, 3.608, -8.078], [0.034, 5.433, -7.266], [1.538, 8.172, -7.179], [-1.538, 2.738, -7.394], [1.57, 6.382, -8.006], [1.575, 2.77, -7.277], [1.528, 0.897, -7.775], [-1.557, 2.729, -5.447], [0.02, 5.443, -5.374], [-0.01, -0.001, -5.324], [1.578, 2.75, -5.385], [1.59, 6.347, -4.806], [-1.56, 6.367, -4.812], [3.143, 3.652, -4.802], [-0.003, 3.631, -4.811], [1.573, 6.356, -2.846], [-1.573, 6.356, -2.846], [3.145, 3.632, -2.846], [0.0, 3.632, -2.846], [-1.573, 2.724, -2.178], [0.0, 5.448, -2.178], [0.0, 0.0, -2.178], [1.573, 2.724, -2.178], [-1.573, 2.724, -0.286], [0.0, 5.448, -0.286], [0.0, 0.0, -0.286], [1.573, 2.724, -0.286], [1.573, 6.356, 0.286], [-1.573, 6.356, 0.286], [3.145, 3.632, 0.286], [0.0, 3.632, 0.286], [1.573, 6.356, 2.252], [-1.573, 6.356, 2.252], [3.145, 3.632, 2.252], [0.0, 3.632, 2.252], [-1.573, 2.724, 2.919], [0.0, 5.448, 2.919], [0.0, 0.0, 2.919], [1.573, 2.724, 2.919], [-1.567, 2.72, 4.818], [0.008, 5.436, 4.811], [0.004, -0.008, 4.814], [1.58, 2.716, 4.82], [1.573, 6.348, 5.386], [-1.563, 6.339, 5.376], [3.154, 3.628, 5.386], [0.007, 3.623, 5.391], [-1.543, 6.311, 7.335], [1.57, 6.347, 7.352], [3.165, 3.63, 7.354], [0.014, 3.611, 7.364], [1.6, 2.676, 7.967], [3.14, 5.45, 8.006], [-3.124, 5.442, 8.007], [0.021, 5.42, 8.043], [1.626, 2.653, 9.843], [-1.579, 2.762, 9.914], [0.026, -0.009, 9.911], [0.053, 5.389, 9.972], [3.15, 3.634, 10.343], [0.058, 3.539, 10.396], [1.556, 6.391, 10.501], [-1.538, 6.277, 10.539], [0.505, 2.563, 12.289], [2.913, 3.859, 12.344], [1.217, 6.823, 12.6], [-1.254, 5.657, 12.637], [0.913, 4.578, 13.807], [-1.44, 3.242, 13.807], [2.262, 2.261, 14.284], [-0.117, 0.881, 14.295], [1.255, 6.716, 15.508], [-1.099, 5.346, 15.522], [2.584, 4.426, 15.976], [0.228, 3.059, 15.961], [2.379, 2.041, 17.142], [0.033, 0.678, 17.147], [0.539, 5.235, 17.678], [-1.815, 3.873, 17.678], [2.715, 4.194, 18.842], [0.36, 2.832, 18.815], [0.887, 7.367, 19.313], [-1.469, 5.999, 19.322], [0.69, 4.965, 20.485], [-1.652, 3.614, 20.479], [1.992, 2.728, 20.988], [-0.366, 1.367, 20.982], [1.02, 7.157, 22.135], [-1.341, 5.785, 22.187]]}}], "notes_on_the_results": {"notes": ["the search could add or remove atoms at the chemical potentials given, as if from a reservoir, and the interface energy includes what that gained; had the two crystals been their only source, with pure elements left over or the alloy's proportions shifted, the same cells would give 2.75 J/m², or less if those elements reacted in turn"]}, "run_times": ["structure search with the learned potential PET-MAD, 3 runs (72 to 99 atoms): 427 to 503 s each on 16 vCPUs (AMD EPYC).", "r²SCAN relaxation in our DFT code, 3 runs (72 to 99 atoms): 115 to 167 s each on 16 vCPUs (AMD EPYC).", "r²SCAN single point in our DFT code (72 atoms): 331 s on 16 vCPUs (AMD EPYC).", "r²SCAN single point in our DFT code, 2 runs (74 to 99 atoms): 77 to 117 s each on 16 vCPUs (AMD EPYC)."]}